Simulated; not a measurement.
{"formula": "TbN", "space_group": "Fm-3m", "property": "band gap under pressure", "method": {"name": "r²SCAN, from cells of slightly less and more volume with the shape and atoms relaxed, at 0 K", "program": "our DFT code", "known_error": "In our tests of r²SCAN on nine mostly stiff crystals without moments, the gap's dE/d ln V was on average 1.0 eV from the measured one and its dE/dP 7 meV per GPa, though a soft crystal's error per GPa can be many times that; none of those tests used our PAW files with 4f in the core."}, "notes": ["With 4f held in the core, the band edges are those of the other electrons, and the real crystal may have a 4f level between them.", "The remaining notes are on the crystal's structure and ground state.", "Tb is calculated as trivalent, with its 4f electrons held in the core, so their moment and levels are left out. Its PAW file is pslibrary's, regenerated with an added f projector that was set by agreement with VASP."], "caution": "The crystal's structure or ground state is in some doubt; see the notes after the results.", "values": {"gap_slope_with_pressure_meV_per_GPa": -12.5, "gap_slope_with_log_volume_eV": 2.15, "least_direct_gap_slope_with_log_volume_eV": 3.1, "hydrostatic_bulk_modulus_GPa": 171}, "structure": {"cell": {"a": 4.926}, "sites": [["Tb", "4a", 0, 0, 0], ["N", "4b", 0.5, 0.5, 0.5]], "relaxed_in": "r²SCAN", "starting_structure": "a measured one from the Crystallography Open Database"}, "measured": ["The measured bulk modulus is 176 ± 7 GPa, by x-ray diffraction under pressure, on a powder (Jakobsen et al., Solid State Communications, 2002).", "A bulk modulus that is fitted to volumes under pressure depends on how fast the fit lets it rise with pressure, and can be off by several per cent. At room temperature it also tends to lie below its value at 0 K."], "ground_state": {"method": "r²SCAN", "program": "our DFT code", "energy_above_hull_meV_per_atom": 0, "band_gap_eV": 0.31, "magnetic_order_without_4f_moments": "none"}, "notes_on_the_results": {"notes": ["With 1% less and more volume (steps of 0.01 in ln V), and the shape and atoms relaxed, the pressure changes by +1.75 and −1.68 GPa, which is a bulk modulus of 171 GPa.", "The r²SCAN gap changes by −22 meV when squeezed and by +21 meV when stretched, so dE/d ln V is 2.15 eV and dE/dP is −12.5 meV per GPa.", "The least direct gap changes by −32 meV when squeezed and by +30 meV when stretched, so its dE/d ln V is 3.10 eV and its dE/dP is −18.1 meV per GPa.", "The remaining notes are on the crystal's structure and ground state.", "In r²SCAN, a gap as narrow as this crystal's is often half the real one, or less."]}, "run_times": {"this_property": ["Our DFT code, r²SCAN relaxation in a fixed cell, 3 runs (2 atoms, 11×11×11 k-mesh, 1 step): 4 s each on 4 vCPUs (AMD EPYC), summing to 12 s.", "Our DFT code, r²SCAN single point with band energies, 3 runs (2 atoms, 9×9×9 k-mesh, bands at 48 k-points): 5 s each on 4 vCPUs (AMD EPYC), summing to 15 s.", "Together these used 1.8 vCPU-minutes."]}}